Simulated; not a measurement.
{"molecule": "BHF2", "what": "How difluoroborane ionises, takes up an electron and breaks into ions, in the gas", "formula": "HBF2", "about": "Each species is calculated as one molecule in vacuum, in its lowest form found. Molecules are chosen to fill series, and some have never been made.", "series": ["The ions of MHF2, in the gas", "The ions of BF2X, in the gas", "The ions of BHX2, in the gas", "The ions of BH₃₋ₙFₙ, in the gas", "The ions of BHFₙ, in the gas", "Ions by the loss of H from MHF2, in the gas", "Ions by the loss of X from BF2X, in the gas", "Ions by the loss of H from BHX2, in the gas", "Ions by the loss of H from BH₃₋ₙFₙ, in the gas", "Ions by the loss of H from BHFₙ, in the gas", "Ions by the loss of F from MHF2, in the gas", "Ions by the loss of F from BF2X, in the gas", "Ions by the loss of X from BHX2, in the gas", "Ions by the loss of F from BH₃₋ₙFₙ, in the gas"], "method": {"program": "PySCF 2.15.1, with density fitting. Our own code converges most of its orbitals, by direct minimisation, moves the atoms, and does some of its sums in a faster order.", "structures": "Relaxed in ωB97X-D3(BJ) and def2-TZVP (def2-SVP on C and H past 12 atoms), with core potentials beyond Kr, and with diffuse s and p functions for an anion. Differences of its forces gave the harmonic vibrations. Hirshfeld's charges and spins rest on spherical, spin-restricted Hartree–Fock atoms in their ground configurations, with fractional fillings.", "search": "A neutral's shapes, conformers and spins were searched with the learned potential OrbMol-v2, and then with DFT. Each ion was relaxed in its likely spins, first in def2-SVP, from the neutral's structure, from forms that the potential proposed and, with up to 8 atoms, from stretched and bent ones. It's the lowest form that any start reached, even if its bonds changed. Other isomers weren't searched for, and may lie lower.", "energies": "Differences of single points on those structures, with all electrons and scalar relativity (X2C), in x2c-TZVPPall with diffuse s, p and d functions (on H, x2c-TZVPall with a diffuse s). Each electronic state is the lowest found in ωB97X-D3(BJ), and the other methods start from it. Open shells are unrestricted, and so is a singlet where that was found to lower it. The main method is ωB97M-V, whose VV10 term is added after convergence, and B2GP-PLYP is a double hybrid. Each species has the spin that is lowest in ωB97M-V, unless all three other functionals put another lower. PBE0, and r²SCAN more so, tend to spread a hole or an extra electron too widely, which makes such ions too stable. An anion counts only if it holds its electron, in ωB97M-V and at its own structure, since the energy of one that doesn't depends on the basis.", "CCSD(T)": "On BHandHLYP's determinant of the same state, in x2c-QZVPPall with diffuse s to f functions (on H, x2c-TZVPPall with diffuse s and p). The empty orbitals are cut to the natural ones with fillings over about 10⁻⁴, and MP2 adds the rest. The valence is correlated, with the outer core of groups 1 to 12 and the filled d shell of groups 13 and 14. It isn't extrapolated to a complete basis.", "shared_terms": "Every method's value includes the same spin–orbit shift, from two-component X2C with Boettger's screening, in a split-valence basis, with 30% exact and 70% non-collinear Slater exchange, whose spin part is scaled where a transition metal's spin would otherwise change. In tests that scaling itself lowered a state by up to 0.14 eV (2% of an ionisation energy), and which states had it isn't recorded. The shift can also miss much of a degenerate level's lowering, which matters most in small radicals of heavy metals. Adiabatic values and thresholds are for 0 K, with the same unscaled zero-point energies. Vertical ones have none. An affinity is positive where the anion lies below the neutral.", "neutrals_whose_search_was_refined_in_PBE0-D3(BJ)_in_dft": ["BHF2", "BF2", "BHF"]}, "checks_against_measurements": ["On 58 measured vertical ionisation energies of main-group molecules (all closed-shell, and mostly halides, hydrides and organics), ωB97M-V is off by a mean of 0.14 eV (1.3%), which passes the limit of 3% that was set beforehand, as do its trends. Its mean signed error is -0.7%, and its largest is 0.64 eV. Its differences between related molecules are 8% off, and 123 of the 123 that are clearly not zero have the right sign. The other methods' mean errors are PBE0-D3(BJ) 2.6% on 58, r²SCAN-D4 3.9% on 58, B2GP-PLYP-D3(BJ) 1.5% on 58, CCSD(T) 0.8% on 57.", "On 34 measured adiabatic ionisation energies of main-group molecules (mostly small hydrides, halides and alkyls, and none of Ga, In, Sn or Zn), ωB97M-V is off by a mean of 0.16 eV (1.6%), which passes the limit of 3% that was set beforehand, as do its trends. It had no case like this one, so this counts as unchecked.", "On 16 measured thresholds of dissociative ionisation (of halomethanes, three hydrides and three carbonyls), ωB97M-V is off by a mean of 0.25 eV (2.1%), which passes the limit of 3% that was set beforehand, as do its trends. It had no case like this one, so this counts as unchecked.", "Vertical affinities and the other thresholds have no check of their own."], "check_of_the_search": "120 of these molecules, of up to 25 atoms, were drawn at random and calculated again from other starts, with twice the search. Of 63 main-group ones, 59 kept their ionisation energies and adiabatic affinity within 0.05 eV (about 0.5% of an ionisation energy), and in 1 a value changed by over 0.2 eV or only one search found the ion. Of 57 with a transition metal, 54 kept their ionisation energies and adiabatic affinity within 0.05 eV (about 0.5% of an ionisation energy), and in none a value changed by over 0.2 eV or only one search found the ion.", "check_in_a_second_code": "Psi4 1.11 repeated ωB97M-V's single points for 56 small molecules drawn at random, from its own first guess and with no search for the electronic state. Of 99 adiabatic ionisation energies and affinities, 88 agree within 0.02 eV (about 0.2% of an ionisation energy, or 1% of an affinity), and 9 differ by over 0.1 eV. In 8 of those Psi4's total energies are the higher, as they would be if it stopped in a higher state. The median difference is 0.3 meV. ", "ionisation": {"vertical_ionisation_energy": {"eV": {"ωB97M-V": 14.21, "PBE0-D3(BJ)": 14.02, "r²SCAN-D4": 13.74, "B2GP-PLYP-D3(BJ)": 14.29, "CCSD(T)": 14.49}, "agreement": "They agree on its sign, and span 0.75 eV (5% of ωB97M-V's).", "of_which_eV": {"spin–orbit": 0.0}}, "adiabatic_ionisation_energy": {"the_ion_is": "much stretched", "eV": {"ωB97M-V": 12.93, "PBE0-D3(BJ)": 12.75, "r²SCAN-D4": 12.63, "B2GP-PLYP-D3(BJ)": 12.89, "CCSD(T)": 13.02}, "agreement": "They agree on its sign, and span 0.39 eV (3% of ωB97M-V's).", "of_which_eV": {"zero-point": -0.15, "spin–orbit": 0.0}}, "the_ion's_relaxation_from_the_neutral's_structure_in_ωB97M-V_eV": -1.12, "the_orbital_that_is_emptied_in_ωB97M-V": {"percent_on": {"F 2p": 49, "H 1s": 35, "B 2s": 7, "B 2p": 6}, "rms_radius_Å": 1.4, "without_that_electron_it_is_a": "doublet"}, "notes": ["BHF2⁺ has 1 stretched or broken B–H bond (1.62 Å). Without the long bond, its pieces are BF2 (Hirshfeld charge +0.72) and H (Hirshfeld charge +0.28). DFT tends to favour such a sharing of the charge falsely.", "A spectrum is unlikely to show the adiabatic value, since that form is so unlike the neutral, and a barrier may lie between them."]}, "attachment": {"notes": ["At the neutral's structure, BHF2⁻ isn't bound in these calculations, so no vertical affinity is given.", "No form of BHF2⁻ was found that holds its electron and lies less than 1 eV above BHF2, in ωB97X-D3(BJ) and without zero-point energy."]}, "breaking": {"a_threshold_is": "The least energy that an electron has to bring, for two parts at rest in their lowest forms. An ion can appear later than that, since no barrier or rate of breaking is calculated, and attachment happens only at the molecule's resonances, which aren't calculated either. A negative threshold means that the step gives out energy. To break a bond into neutrals or an ion pair, an electron usually has to excite the molecule first, which can take several eV more than the energy given. Only the breaks that are listed were calculated, and another, such as one within a ligand or the loss of H2 or HX, may need less.", "breaks": [{"parts": [{"species": "BF2", "name": "boron difluoride", "spins": {"BF2": "doublet"}, "notes": ["Its ions weren't calculated here."]}, {"species": "H", "name": "hydrogen atom", "spins": {"H": "doublet", "H⁺": "singlet", "H⁻": "singlet"}, "in_ωB97M-V_eV": {"adiabatic ionisation energy": 13.45, "adiabatic electron affinity": 0.76}}], "thresholds": [{"bond dissociation energy at 0 K": "BHF2 → BF2 + H", "eV": {"ωB97M-V": 4.67, "PBE0-D3(BJ)": 4.43, "r²SCAN-D4": 4.39, "B2GP-PLYP-D3(BJ)": 4.55, "CCSD(T)": 4.64}, "agreement": "They agree on its sign, and span 0.28 eV (6% of ωB97M-V's).", "of_which_eV": {"zero-point": -0.3, "spin–orbit": 0.0}}, {"dissociative ionisation": "e⁻ + BHF2 → BF2 + H⁺ + 2 e⁻", "eV": {"ωB97M-V": 18.12, "PBE0-D3(BJ)": 18.07, "r²SCAN-D4": 18.0, "B2GP-PLYP-D3(BJ)": 18.13, "CCSD(T)": 18.24}, "agreement": "They agree on its sign, and span 0.24 eV (1% of ωB97M-V's).", "of_which_eV": {"zero-point": -0.3, "spin–orbit": 0.0}, "dissociation_energy_of_BHF2⁺_into_these_in_ωB97M-V_eV": 5.19}, {"dissociative attachment": "e⁻ + BHF2 → BF2 + H⁻", "eV": {"ωB97M-V": 3.9, "PBE0-D3(BJ)": 3.85, "r²SCAN-D4": 3.71, "B2GP-PLYP-D3(BJ)": 4.04, "CCSD(T)": 3.92}, "agreement": "They agree on its sign, and span 0.33 eV (8% of ωB97M-V's).", "of_which_eV": {"zero-point": -0.3, "spin–orbit": 0.0}}]}, {"parts": [{"species": "BHF", "name": "fluorohydridoboron", "spins": {"BHF": "doublet", "BHF⁺": "singlet", "BHF⁻": "singlet"}, "in_ωB97M-V_eV": {"adiabatic ionisation energy": 7.82, "adiabatic electron affinity": 0.38}}, {"species": "F", "name": "fluorine atom", "spins": {"F": "doublet", "F⁺": "triplet", "F⁻": "singlet"}, "in_ωB97M-V_eV": {"adiabatic ionisation energy": 17.43, "adiabatic electron affinity": 3.34}}], "thresholds": [{"bond dissociation energy at 0 K": "BHF2 → BHF + F", "eV": {"ωB97M-V": 7.44, "PBE0-D3(BJ)": 7.23, "r²SCAN-D4": 7.25, "B2GP-PLYP-D3(BJ)": 7.35, "CCSD(T)": 7.41}, "agreement": "They agree on its sign, and span 0.21 eV (3% of ωB97M-V's).", "of_which_eV": {"zero-point": -0.19, "spin–orbit": 0.0}}, {"dissociative ionisation": "e⁻ + BHF2 → BHF⁺ + F + 2 e⁻", "eV": {"ωB97M-V": 15.27, "PBE0-D3(BJ)": 15.33, "r²SCAN-D4": 15.41, "B2GP-PLYP-D3(BJ)": 15.28, "CCSD(T)": 15.32}, "agreement": "They agree on its sign, and span 0.14 eV (1% of ωB97M-V's).", "of_which_eV": {"zero-point": -0.12, "spin–orbit": 0.0}, "dissociation_energy_of_BHF2⁺_into_these_in_ωB97M-V_eV": 2.33}, {"dissociative ionisation": "e⁻ + BHF2 → BHF + F⁺ + 2 e⁻", "eV": {"ωB97M-V": 24.87, "PBE0-D3(BJ)": 24.66, "r²SCAN-D4": 24.77, "B2GP-PLYP-D3(BJ)": 24.72, "CCSD(T)": 24.74}, "agreement": "They agree on its sign, and span 0.21 eV (1% of ωB97M-V's).", "of_which_eV": {"zero-point": -0.19, "spin–orbit": 0.0}, "dissociation_energy_of_BHF2⁺_into_these_in_ωB97M-V_eV": 11.94}, {"dissociative attachment": "e⁻ + BHF2 → BHF⁻ + F", "eV": {"ωB97M-V": 7.06, "PBE0-D3(BJ)": 7.05, "r²SCAN-D4": 7.13, "B2GP-PLYP-D3(BJ)": 7.18, "CCSD(T)": 7.08}, "agreement": "They agree on its sign, and span 0.13 eV (2% of ωB97M-V's).", "of_which_eV": {"zero-point": -0.24, "spin–orbit": 0.0}}, {"dissociative attachment": "e⁻ + BHF2 → BHF + F⁻", "eV": {"ωB97M-V": 4.11, "PBE0-D3(BJ)": 4.01, "r²SCAN-D4": 3.96, "B2GP-PLYP-D3(BJ)": 4.0, "CCSD(T)": 4.07}, "agreement": "They agree on its sign, and span 0.15 eV (4% of ωB97M-V's).", "of_which_eV": {"zero-point": -0.19, "spin–orbit": 0.0}}, {"ion pair": "e⁻ + BHF2 → BHF⁺ + F⁻ + e⁻", "eV": {"ωB97M-V": 11.93, "PBE0-D3(BJ)": 12.11, "r²SCAN-D4": 12.12, "B2GP-PLYP-D3(BJ)": 11.93, "CCSD(T)": 11.97}, "agreement": "They agree on its sign, and span 0.19 eV (2% of ωB97M-V's).", "of_which_eV": {"zero-point": -0.12, "spin–orbit": 0.0}}]}], "notes": ["Some or all of the channels that give an ion of BF2 are missing here, and they may need much less than those given."]}, "structures": [{"species": "BHF2", "spin": "singlet", "in_ωB97X-D3(BJ)": {"parts": [{"part": "B", "count": 1, "Hirshfeld_charge_e": 0.34}, {"part": "H", "count": 1, "distances_Å": {"B–H": 1.191}, "Hirshfeld_charge_e": -0.04}, {"part": "F", "count": 2, "distances_Å": {"B–F": 1.321}, "Hirshfeld_charge_e": -0.15}], "angles_degrees": {"F–B–F": [118], "F–B–H": [121]}, "zero_point_energy_eV": 0.488, "harmonic_wavenumbers_cm⁻¹": "535 928 1093 1176 1428 2705", "atoms_Å": "B 0.000 0.000 0.000; H 0.320 -0.722 -0.892; F -0.023 1.311 -0.160; F -0.343 -0.486 1.179"}}, {"species": "BHF2⁺", "spin": "doublet", "⟨S²⟩_in_ωB97M-V": 0.75, "starts_relaxed": {"by the learned potential": 20, "by DFT": 10}, "in_ωB97X-D3(BJ)": {"parts": [{"part": "B", "count": 1, "Hirshfeld_charge_e": 0.66, "Hirshfeld_spin": 0.22}, {"part": "H", "count": 1, "distances_Å": {"B–H": 1.616}, "Hirshfeld_charge_e": 0.28, "Hirshfeld_spin": 0.58}, {"part": "F", "count": 2, "distances_Å": {"B–F": 1.255}, "Hirshfeld_charge_e": 0.03, "Hirshfeld_spin": 0.1}], "angles_degrees": {"F–B–F": [152], "F–B–H": [104]}, "zero_point_energy_eV": 0.333, "harmonic_wavenumbers_cm⁻¹": "477 519 524 905 1069 1870", "atoms_Å": "B 0.000 0.000 0.000; H -1.035 -1.230 -0.164; F -0.598 0.972 -0.522; F 0.987 -0.513 0.582"}}], "run_times": ["ωB97X-D3(BJ) relaxations of a neutral species, with its vibrations, and its single points in four functionals and with spin–orbit coupling, and its ions at that structure, its Hartree–Fock orbitals and its dipole in small fields, in PySCF, 4 runs (1 to 4 atoms): 6 to 65 s each on 4 vCPUs (AMD EPYC).", "CCSD(T) in a quadruple-zeta basis, in PySCF, 12 runs (1 to 4 atoms): 4 to 30 s each on 4 vCPUs (AMD EPYC).", "search over the ions' shapes, conformers and spins, with the learned potential OrbMol-v2, 2 runs (3 to 4 atoms): 17 to 21 s each on 4 vCPUs (AMD EPYC).", "ωB97X-D3(BJ) relaxations of a cation, with its vibrations, and its single points in four functionals and with spin–orbit coupling, in PySCF, 4 runs (1 to 4 atoms): 4 to 134 s each on 4 vCPUs (AMD EPYC).", "ωB97X-D3(BJ) relaxations of an anion, in PySCF (4 atoms): 72 s on 4 vCPUs (AMD EPYC).", "ωB97X-D3(BJ) relaxations of a neutral species, with its vibrations, and its single points in four functionals and with spin–orbit coupling, in PySCF (3 atoms): 39 s on 4 vCPUs (AMD EPYC).", "ωB97X-D3(BJ) relaxations of an anion, with its vibrations, and its single points in four functionals and with spin–orbit coupling, in PySCF, 3 runs (1 to 3 atoms): 4 to 52 s each on 4 vCPUs (AMD EPYC)."]}